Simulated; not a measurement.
{"formula": "Ca2ZnN2", "space_group": "I4/mmm", "property": "point defect", "of": {"defect": "Ca on Zn's site"}, "method": {"name": "r²SCAN supercell at one k-point, searched from several starting structures in PBEsol, corrected for its size, and set against HSE06's band edges", "program": "VASP 6.6.1, with our DFT code for the band edges and the permittivity, and pydefect 0.10.1 for the correction", "known_error": "This sort of defect wasn't checked systematically, but donors' levels deeper than 0.1 eV were 0.4 eV from measured ones on average, and anion vacancies' 0.6 eV; formation energies were 0.5 eV off for Schottky and Frenkel pairs, nearly all in halides, and a like calculation of neutral oxygen vacancies was 0.8 eV off."}, "notes": ["Charges from +2 to −2 were calculated, in a supercell of 60 atoms whose images lie 10.1 Å apart. There, at one mean-value k-point, away from Γ, VASP relaxed twelve defect structures with PBEsol, and then, with r²SCAN, the best at each charge that the defect held. A relaxation stops, often at its first step in the second functional, once it is predicted to gain under 4 meV more in the first or 8 meV in the second, and that gain is counted. One that runs out of steps may have up to 50 meV left. The size correction (after Kumagai and Oba) uses a static permittivity of 14.0 to 14.1 by axis."], "caution": "Some of these results are doubtful; see the notes after them.", "values": {"host_band_gap_eV": 1.65, "stable_charges": [1, 0], "transition_levels": [{"charges": "+1/0", "above_valence_band_eV": 0.34, "below_conduction_band_eV": 1.3}], "formation_energy_with_fermi_level_at_valence_band_top_eV": {"+1": 1.67, "0": 2.01, "-1": 3.75, "-2": 5.57}, "formation_energy_with_fermi_level_in_mid_gap_eV": 2.01, "growth_for_these_energies": {"favours_the_defect": "most", "chemical_potentials_from_elements_at_0_K_eV": {"Ca": -0.61, "Zn": -0.19}, "in_equilibrium_with": ["solid Ca₃N₂ from the Materials Project"]}, "opposite_growth": {"chemical_potentials_from_elements_at_0_K_eV": {"Ca": -1.08, "Zn": -0.13}, "in_equilibrium_with": ["N₂ gas at 1000 K and 1 bar", "solid Ca₄Zn₅₁ from the Materials Project"], "adds_to_formation_energy_eV": 0.54}, "unpaired_electrons": {"+1": 1, "0": 0}, "capture_of_a_carrier": {"charge_before": 1, "captures": "electron", "zero_phonon_line_eV": 1.3, "relaxation_energy_eV": 0.27, "mean_phonon_energy_meV": 51, "huang_rhys_factor": 5.3, "classical_barrier_to_nonradiative_capture_eV": 1.0, "emission_peak_if_radiative_eV": 1.04, "emission_width_at_300_K_eV": 0.32}}, "structure": {"cell": {"a": 3.571, "c": 12.503}, "sites": [["Ca", "4e", 0, 0, 0.3369], ["Zn", "2a", 0, 0, 0], ["N", "4e", 0, 0, 0.1456]], "relaxed_in": "r²SCAN", "starting_structure": "a measured one from the Crystallography Open Database"}, "ground_state": {"method": "r²SCAN", "program": "our DFT code", "energy_above_hull_meV_per_atom": 0, "magnetic_order": "none"}, "notes_on_the_results": {"notes": ["Aligned by the mean electrostatic potential, HSE06's valence-band top lies 0.48 eV below r²SCAN's, and its conduction-band bottom 0.15 eV above r²SCAN's, whose gap is 1.01 eV with the supercell's settings. Unless it is said below, a deep level stays put while those edges move, so its depth changes by that edge's shift.", "No negative state was found to be stable in the gap (though the crossing (0/−1) lies only 0.09 eV inside the conduction band).", "At a charge of 0, it has 2 N at 2.17 Å, where Zn had 2 N at 1.82 Å, and lies 0.8 Å off the site. At a charge of +1, with one unpaired electron and 47% of the atoms' spin on two N, it has 2 N at 2.14 Å, where Zn had 2 N at 1.82 Å, and lies 0.8 Å off the site.", "At a charge of −2 it or the atoms near it can rearrange, but the best such structure that was found misses being stable by 0.27 eV where it comes nearest: it has 2 N at 2.19 Å, where Zn had 2 N at 1.82 Å.", "At a charge of +1 the defect can capture an electron from the conduction-band bottom, which frees 1.30 eV. The atoms then move, by 0.9 amu^½ Å in mass-weighted distance, and give 0.27 eV to phonons, so the emission peaks at 1.04 eV. Of that relaxation, 0.18 eV is the correction for the cell's size, mostly for the ions' polarisation beyond it. The motion and its forces are only those within the cell. By the forces that set off that motion, the phonons' mean energy is 51 meV, and so the Huang–Rhys factor is 5.3. That makes the band 0.27 eV wide at half its height in the cold, and 0.32 eV at 300 K. The two states' parabolas cross 1.00 eV up, which is the classical barrier to capture without light. Any error in HSE06's gap passes into these energies. Stiff modes rule the phonons' mean energy, so the Huang–Rhys factor is a lower bound. In our tests in GaN, this method's emission peaks were 0.15 to 0.9 eV too low.", "N₂ is taken as no richer than at 1000 K and 1 bar, and all else is at 0 K. The supercell's shape and volume were held, and the strain around this Ca reaches its images, so the formation energies may be too high or too low.", "The level (+1/0) lies inside r²SCAN's own valence band, and would leave the gap if it moved with that edge to HSE06's. An electron that might trap itself beside it wasn't sought. Only the nearest neighbours are listed, so longer bonds may be left out.", "The remaining notes are on the crystal's structure and ground state.", "At its size, the gap in r²SCAN is typically 20 to 40% too narrow, by our tests, and can be under half the real one."]}, "run_times": {"this_property": ["Our DFT code, r²SCAN single point (5 atoms, 147 k-points): 5 s on 4 vCPUs (AMD EPYC).", "Our DFT code, HSE06 single point with band energies (5 atoms, 243 k-points, bands at 4 k-points): 34 s on 16 vCPUs (AMD EPYC).", "Our DFT code, r²SCAN single point with band energies (5 atoms, 243 k-points, bands at 4 k-points): 5 s on 4 vCPUs (AMD EPYC).", "Our DFT code, r²SCAN DFPT Γ-point phonons, permittivity and Born charges with their ground state (5 atoms, 288 k-points, further k-points of its own for the field's response): 30 s on 4 vCPUs (Intel Xeon 6975P-C).", "pydefect, finite-size charge corrections, 16 runs: 2 to 3 s each on 4 vCPUs (Intel Xeon), summing to 37 s.", "Its runs, timed or not, include those on the perfect crystal, and any on an element, but not those behind its hull of competing phases."]}}